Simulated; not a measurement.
{"formula": "CaS", "space_group": "Fm-3m", "property": "point defect", "of": {"defect": "Mn on Ca's site"}, "method": {"name": "HSE06 supercell at one k-point, with the atoms held where r²SCAN left them after a search in PBEsol, and corrected for its size", "program": "VASP 6.6.1, with our DFT code for the band gap and the permittivities, and pydefect 0.10.1 for the correction", "known_error": "Twelve levels of V to Ni in five semiconductors, none an oxide or halide, lay 0.2 eV too near the valence band on average and up to 0.75."}, "notes": ["Where Mn has a partly filled d or f shell, its levels are less sure, since its structures and spins come from semilocal functionals, and a hybrid too can misplace such a shell.", "Only the nearest neighbours are listed, so longer bonds may be left out.", "The remaining notes are on the crystal's structure and ground state.", "The gap in r²SCAN is typically 20 to 30% too narrow, by our tests."], "caution": "Some of these results are doubtful; see the notes after them.", "structure": {"cell": {"a": 5.696}, "sites": [["Ca", "4a", 0, 0, 0], ["S", "4b", 0.5, 0.5, 0.5]], "relaxed_in": "r²SCAN", "starting_structure": "a measured one from the Crystallography Open Database"}, "values": {"host_band_gap_eV": 3.42, "stable_charges": [1, 0], "transition_levels": [{"charges": "+1/0", "above_valence_band_eV": 0.28, "below_conduction_band_eV": 3.14}]}, "ground_state": {"method": "r²SCAN", "program": "our DFT code", "energy_above_hull_meV_per_atom": 0, "magnetic_order": "none"}, "notes_on_the_results": {"notes": ["Charges from +3 to −3 were calculated, in a supercell of 54 atoms whose images lie 12.1 Å apart. There, at one mean-value k-point, away from Γ, VASP relaxed 40 defect structures with PBEsol, and then, with r²SCAN, the best at each charge that the defect held. A relaxation stops, often at its first step in the second functional, once it is predicted to gain under 4 meV more in the first or 8 meV in the second, and that gain is counted. One that runs out of steps may have up to 50 meV left. The size correction (after Kumagai and Oba) uses a static permittivity of 10.8.", "VASP then ran HSE06 on six of the defect's structures and on the perfect cell, with the atoms held. Those are the states that were stable in r²SCAN or might become so, with any other spin that lay lowest in PBEsol but that neither of the two could hold, and the hybrid hasn't tested any other charge. The valence-band top is the perfect cell's highest level, moved by r²SCAN's step from its k-point to the true top, and the gap of 3.4 eV is HSE06's by our DFT code.", "As the Fermi level rises through the gap, the defect's charge goes from +1 to 0. (+1/0) lies 0.28 eV above the valence-band top and 3.14 eV below the conduction-band bottom. No negative state was found to be stable in the gap.", "Counting from the valence-band top, the study from r²SCAN's energies, in the same gap, has (+2/+1) at 0.14 eV; (+1/0) at 0.59 eV.", "At a charge of +1, with four unpaired electrons and 92% of the atoms' spin on one Mn, it has 6 S at 2.49 to 2.86 Å, where Ca had 6 S at 2.85 Å. At a charge of 0, with five unpaired electrons and 98% of the atoms' spin on one Mn, it has 6 S at 2.74 Å, where Ca had 6 S at 2.85 Å.", "In HSE06 some of the charge is in a band at a charge of +3, −1 and −3, so those are left out.", "HSE06 often makes so wide a gap too narrow, by a few tenths of an eV or, in the widest, by over 2 eV, so levels may lie further from one edge or both than is given, and one just inside the true gap may be missed."]}, "run_times": {"this_property": ["Our DFT code, r²SCAN single point (2 atoms, 6×6×6 k-mesh): 4 s on 4 vCPUs (AMD EPYC).", "Our DFT code, HSE06 single point (2 atoms, 6×6×6 k-mesh): 4 s on 16 vCPUs (AMD EPYC).", "Our DFT code, r²SCAN single point with band energies (2 atoms, 7×7×7 k-mesh, bands at 4 k-points): 4 s on 4 vCPUs (AMD EPYC).", "Our DFT code, r²SCAN DFPT Γ-point phonons, permittivity and Born charges with their ground state (2 atoms, 6×6×6 k-mesh, further k-points of its own for the field's response): 8 s on 4 vCPUs (AMD EPYC).", "pydefect, finite-size charge corrections, 48 runs: 1 to 3 s each on 4 vCPUs, summing to 1.8 min.", "Its runs, timed or not, include those on the perfect crystal, and the semilocal search for the defect's structures."]}}